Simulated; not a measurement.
{"subject": "A step of wet etching: the Hf–O bond of Hf(OH)₂F–OHf(OH)₃, attacked in water by water, with 3 further water molecules", "context": "The cluster is a free molecule that stands for one site of HfO₂, with no lattice to hold it. A metal starts with at most four neighbours here, fewer than it has in many solids, and so may react far more easily than its film. Its levels include its uptake of water, which is taken to be fast, so they aren't like for like with a nonmetal's. It can take up only the case's own few waters, which it shares with any second metal, so it may still have too few. The etchant is met in rinses and every aqueous bath. Clusters and etchants are crossed systematically, so this needn't be a workable etch, and one step's rate isn't a film's etch rate.", "cluster_smiles": "[OH][Hf]([OH])([OH])[O:2][Hf:1]([OH])([OH])[F]", "etchant_smiles": "[OH2:3]", "numbered_atoms": "1 is the centre, 2 leaves it, and 3 or an atom like it attacks. Protons on N, O, S and halogens are free to move, so the names are of the starting forms.", "total_charge": 0, "method": {"search": "A learned potential (OrbMol-v2), with a correction for the solvent that we fitted to DFT, searched at random for the complexes, intermediates and saddles, with protons passing directly or by way of the other molecules. It kept only paths on which the named etchant breaks the named bond, though a water may bind the centre too, and which leave the cluster's other bonds whole. So an attack by another of the molecules, on another bond or on a capping group may be faster. It also left out structures with a further bridge to a metal, which can be much lower. Most of that search ran on a quicker network that we taught to copy the potential, which then refined the lowest. A second search tried more of the waters on each metal, and other ways of sharing them and their protons, at the minima and saddles of the likelier paths, and a third did so again at those that then seemed to decide the barrier. DFT converged those that seemed clearly lower, and ωB97M-V chose among them. B3LYP-D4 binds each of a metal's ligands about 10 kJ/mol more weakly than ωB97M-V. That, and its liking for H₃O⁺, were then allowed for in choosing those forms, the paths and the side wells. All structures are closed shells, so no path by way of radicals, or of the solid's own electrons and holes, was searched.", "structures_and_vibrations": "B3LYP-D4 in PySCF, in a C-PCM continuum of water with SMD's radii (but at least 2 Å for metals), then converged the lowest candidates, followed each saddle downhill to both its ends by relaxations in short steps, and gave the vibrations, by differences of its forces. Its basis is def2-SVP on H to F, and def2-TZVP on heavier atoms without the main groups' f functions, with diffuse functions on N, chalcogens and halogens. Every structure, vibration and energy here is from DFT or beyond. ", "energies": "Final energies are single points by PySCF, in the def2-TZVPD basis with density fitting, in SMD's continuum of water at 25 °C, with SMD18's radii for Br and I and at least 2 Å for each metal. Elements past Kr have def2's scalar-relativistic core potentials, and there is no other relativity, no spin–orbit coupling and no counterpoise correction. The second continuum is C-PCM, with 1.2 times the van der Waals radii (1.32 Å for H, and at least 2.4 Å for metals) and no surface tensions. The values in a vacuum are on the same structures. There most ions with two or more negative charges don't bind their last electrons, which only the basis holds in. CCSD(T) is a composite estimate of its basis limit in a vacuum, with ωB97M-V's solvation energy added: Hartree–Fock in quadruple zeta, MP2's correlation extrapolated from triple and quadruple zeta (both by PySCF), and Psi4's DLPNO-CCSD(T) less its local MP2 in triple zeta, with its normal cut-offs, but for a tight one on pairs and looser ones on triples. The bases are jun-cc-pV(n+d)Z for H, B to F and Al to Cl, cc-pwCVnZ for the d block, and aug-cc-pwCVnZ less its highest diffuse shell for the heavier p block, with core potentials from Cu on. The d block's outer cores and the heavier p block's d shells are correlated, and other cores are frozen. On 14 small reactions of ours, the local approximation was 0.014 eV (0.6% of their mean size) from canonical CCSD(T) on average, and at most 0.04 eV (3%), and bound every complex a little too weakly.", "charges_and_bond_orders": "Charges, Wiberg's bond orders (both in intrinsic atomic orbitals) and frontier levels are ωB97M-V's in SMD. Atoms are numbered by their lines in that point's own structure, and angles are in degrees.", "free_energies": "A free energy adds to each method's energy the zero-point and thermal terms of a rigid rotor and harmonic oscillator, with Grimme's free-rotor entropy for soft modes, at 1 mol/L. Each state is the lowest arrangement that was found for it, with no symmetry number or entropy of conformers, so values are for one bond. Changes of conformer and of hydrogen bonds, the moves of protons away from an intermediate's centre or within the reactants' and products' complexes, and a metal's uptake of water are all taken to be fast.", "barriers_and_rates": "The barrier is the largest rise in free energy along the path, from the separate reactants, their complex, or any intermediate that is reached before that rise's top. B3LYP-D4, with estimated thermal terms, judges which minima off the path are so reached. But where such a minimum seemed deep enough to raise the barrier, and its way in lay within about 30 kJ/mol of that top, ωB97M-V at 25 °C settles it for all methods. Every method's barrier is along the path that is lowest by ωB97M-V, which needn't be its own lowest. Rates are Eyring's, with no tunnelling or recrossing. The continuum is that of pure water at 25 °C at every temperature, which is a rough stand-in for a hot or concentrated bath, and its own entropy is counted in the energy. Bringing molecules together costs a gas's entropy here, so a barrier from the separate reactants probably grows too fast with temperature, by roughly 15 kJ/mol in 100 K, and these rates give no reliable activation energy."}, "known_errors": "These calculations missed their check against measurements, in every method. On 31 measured rates of molecules in water, ωB97M-V's barriers are 13 kJ/mol (17%) off on average, which is over a hundredfold in rate. It orders 49 of 53 clearly different pairs of molecules' rates rightly, but its differences are about as far off as the measured ones are large. Against 19 etch rates of Si, Ge and their compounds, each taken as one site's barrier, it's 27 kJ/mol (30%) off, and orders only 16 of 21 clear pairs rightly, so it doesn't predict selectivities. Its 22 activation energies are 30 kJ/mol (51%) too low on average. No molecule tested an oxidation, fluoride's attack on Si, or any bond of Si or Ge but Si–O, and nothing tested HfO₂, ZrO₂, a low-k film or any III–V compound but AlN. For metals, ωB97M-V's barriers are 15 kJ/mol (29%) too low on average for eight exchanges on dissolved Al and Ga. Against nine etch rates of metals' oxides they are 44 (54%) too low, and order only 8 of 14 clear pairs rightly. In our own tests, three new searches in place of the one, with an earlier and less thorough way of following them up, moved 102 barriers by 4 kJ/mol (6%) on average, 13 of them by over 10, and by at most 26. Converging and vibrating the structures again in a triple-zeta basis on every atom moved 21 smaller cases' barriers by 1.2 kJ/mol (1.4%) on average, and by at most 4. The forces leave out the grid's response. Adding it, on a finer grid, moved 34 structures' free energies by 0.3 kJ/mol on average (0.4% of a typical barrier), and by at most 3.", "separate_reactants": {"about": "The zero of every level is the cluster alone at 1 mol/L, and the etchant together with its waters at 13.8 mol/L, which is pure water's 55.3 shared among such clusters, each in the continuum. Its metal has taken up no more water there, so the other levels include any that it then binds.", "cluster": {"centre": "Hf6", "centre's_charge": 1.92, "centre's_neighbours": [{"atoms": "Hf6–O5", "group": "O(Hf), which leaves", "length_ang": 1.962, "bond_order": 0.92, "charge": -0.86, "hydrogen_bonds_accepted": 0}, {"atoms": "Hf6–O7", "group": "OH", "length_ang": 1.98, "bond_order": 0.88, "charge": -0.89, "hydrogen_bonds_accepted": 0, "angle_from_the_leaving_atom": 102}, {"atoms": "Hf6–O8", "group": "OH", "length_ang": 1.989, "bond_order": 0.87, "charge": -0.87, "hydrogen_bonds_accepted": 0, "angle_from_the_leaving_atom": 111}, {"atoms": "Hf6–F9", "group": "F", "length_ang": 1.979, "bond_order": 0.7, "charge": -0.58, "hydrogen_bonds_accepted": 0, "angle_from_the_leaving_atom": 111}], "highest_filled_eV": -11.003, "lowest_empty_eV": 0.509, "imaginary_modes_counted_as_real_per_cm": ["34i"]}, "etchant_with_its_waters": {"molecules": "4 H₂O", "highest_filled_eV": -11.552}}, "mechanism": "hydrolysis, in which the metal's uptake of water isn't counted as a step of its own", "lowest_path_found": [{"point": "the reactants' complex", "molecules": "Hf₂H₁₃O₁₀F", "free_energy_at_25_C_kJ_per_mol": {"ωB97M-V": -124.9, "PBE0-D3(BJ)": -92.1, "r²SCAN-D4": -113.7, "LC-ωPBE-D3(BJ)": -120.6, "ωB97M-V in C-PCM": -178.2}, "energy_without_thermal_terms_by_ωB97M-V_kJ_per_mol": -174.1, "centre": "Hf6", "centre's_charge": 1.73, "centre's_neighbours": [{"atoms": "Hf6–O5", "group": "OH(Hf), which leaves", "length_ang": 2.197, "bond_order": 0.44, "charge": -0.82, "hydrogen_bonds_accepted": 0}, {"atoms": "Hf6–O7", "group": "OH₂", "length_ang": 2.338, "bond_order": 0.3, "charge": -0.7, "hydrogen_bonds_accepted": 0, "angle_from_the_leaving_atom": 85}, {"atoms": "Hf6–O8", "group": "OH", "length_ang": 2.085, "bond_order": 0.62, "charge": -0.87, "hydrogen_bonds_accepted": 1, "angle_from_the_leaving_atom": 83}, {"atoms": "Hf6–F9", "group": "F", "length_ang": 2.026, "bond_order": 0.61, "charge": -0.61, "hydrogen_bonds_accepted": 0, "angle_from_the_leaving_atom": 85}, {"atoms": "Hf6–O12", "group": "OH", "length_ang": 1.968, "bond_order": 0.95, "charge": -0.82, "hydrogen_bonds_accepted": 0, "angle_from_the_leaving_atom": 177}, {"atoms": "Hf6–O13", "group": "OH", "length_ang": 2.051, "bond_order": 0.7, "charge": -0.84, "hydrogen_bonds_accepted": 1, "angle_from_the_leaving_atom": 86}], "imaginary_modes_counted_as_real_per_cm": ["6i"]}, {"point": "saddle 1", "what": "Between the two ends of its descents, Hf6–O5 breaks.", "unstable_mode_per_cm": "81i", "that_mode_mostly_changes": ["O5–Hf6"], "free_energy_at_25_C_kJ_per_mol": {"ωB97M-V": -65.5, "PBE0-D3(BJ)": -41.1, "r²SCAN-D4": -62.3, "LC-ωPBE-D3(BJ)": -62.4, "ωB97M-V in C-PCM": -109.0}, "energy_without_thermal_terms_by_ωB97M-V_kJ_per_mol": -118.1, "centre": "Hf6", "centre's_charge": 1.8, "centre's_neighbours": [{"atoms": "Hf6–O5", "group": "OH(Hf), which leaves", "length_ang": 3.039, "bond_order": 0.08, "charge": -0.85, "hydrogen_bonds_accepted": 0}, {"atoms": "Hf6–O7", "group": "OH", "length_ang": 2.091, "bond_order": 0.61, "charge": -0.86, "hydrogen_bonds_accepted": 1, "angle_from_the_leaving_atom": 77}, {"atoms": "Hf6–O8", "group": "OH", "length_ang": 2.056, "bond_order": 0.7, "charge": -0.9, "hydrogen_bonds_accepted": 1, "angle_from_the_leaving_atom": 62}, {"atoms": "Hf6–F9", "group": "F", "length_ang": 2.018, "bond_order": 0.64, "charge": -0.61, "hydrogen_bonds_accepted": 0, "angle_from_the_leaving_atom": 81}, {"atoms": "Hf6–O12", "group": "OH", "length_ang": 2.092, "bond_order": 0.61, "charge": -0.86, "hydrogen_bonds_accepted": 1, "angle_from_the_leaving_atom": 87}, {"atoms": "Hf6–O13", "group": "OH", "length_ang": 1.998, "bond_order": 0.87, "charge": -0.86, "hydrogen_bonds_accepted": 0, "angle_from_the_leaving_atom": 173}]}, {"point": "the products' complex", "molecules": "HfH₇O₅F + HfH₆O₅", "free_energy_at_25_C_kJ_per_mol": {"ωB97M-V": -79.8, "PBE0-D3(BJ)": -59.1, "r²SCAN-D4": -76.7, "LC-ωPBE-D3(BJ)": -79.1, "ωB97M-V in C-PCM": -125.5}, "energy_without_thermal_terms_by_ωB97M-V_kJ_per_mol": -131.2, "centre": "Hf6", "centre's_charge": 1.75, "centre's_neighbours": [{"atoms": "Hf6–O5", "group": "OH₂(Hf), which leaves", "length_ang": 4.097, "bond_order": 0, "charge": -0.73, "hydrogen_bonds_accepted": 0}, {"atoms": "Hf6–O7", "group": "OH", "length_ang": 2.097, "bond_order": 0.61, "charge": -0.86, "hydrogen_bonds_accepted": 1}, {"atoms": "Hf6–O8", "group": "OH", "length_ang": 2.012, "bond_order": 0.83, "charge": -0.88, "hydrogen_bonds_accepted": 0}, {"atoms": "Hf6–F9", "group": "F", "length_ang": 2.024, "bond_order": 0.61, "charge": -0.62, "hydrogen_bonds_accepted": 0}, {"atoms": "Hf6–O10", "group": "OH₂", "length_ang": 2.259, "bond_order": 0.36, "charge": -0.71, "hydrogen_bonds_accepted": 0}, {"atoms": "Hf6–O12", "group": "OH", "length_ang": 2.008, "bond_order": 0.84, "charge": -0.87, "hydrogen_bonds_accepted": 0}, {"atoms": "Hf6–O13", "group": "OH₂", "length_ang": 2.283, "bond_order": 0.34, "charge": -0.72, "hydrogen_bonds_accepted": 0}], "imaginary_modes_counted_as_real_per_cm": ["48i"]}], "barrier": {"at_25_C_kJ_per_mol": {"ωB97M-V": 59.4, "PBE0-D3(BJ)": 51.0, "r²SCAN-D4": 51.4, "LC-ωPBE-D3(BJ)": 58.2, "ωB97M-V in C-PCM": 69.3}, "range_over_the_methods_kJ_per_mol": 18.3, "that_range_as_percent_of_ωB97M-V's_barrier": 31, "by_ωB97M-V_it_runs": "from the reactants' complex to saddle 1", "its_parts_by_ωB97M-V_kJ_per_mol": {"energy_in_a_vacuum": 102.1, "the_continuum": -46.1, "zero_point_energy": -1.4, "thermal_enthalpy": -3.6, "minus_T_times_entropy": 8.4}, "the_same_rise_by_the_structures'_B3LYP-D4_kJ_per_mol": 50.9}, "rates": [{"celsius": 25, "barrier_by_ωB97M-V_kJ_per_mol": 59.4, "log10_of_the_rate_per_second_in_pure_water": {"ωB97M-V": 2.4, "PBE0-D3(BJ)": 3.9, "r²SCAN-D4": 3.8, "LC-ωPBE-D3(BJ)": 2.6, "ωB97M-V in C-PCM": 0.7}}, {"celsius": 80, "barrier_by_ωB97M-V_kJ_per_mol": 60.9, "log10_of_the_rate_per_second_in_pure_water": {"ωB97M-V": 3.9, "PBE0-D3(BJ)": 5.1, "r²SCAN-D4": 5.0, "LC-ωPBE-D3(BJ)": 4.0, "ωB97M-V in C-PCM": 2.4}}, {"celsius": 160, "barrier_by_ωB97M-V_kJ_per_mol": 63.3, "log10_of_the_rate_per_second_in_pure_water": {"ωB97M-V": 5.3, "PBE0-D3(BJ)": 6.3, "r²SCAN-D4": 6.3, "LC-ωPBE-D3(BJ)": 5.5, "ωB97M-V in C-PCM": 4.1}}], "net_reaction": {"about": "That bond's reaction with the neutral reagent, between separate molecules in the continuum with no explicit water, each at 1 mol/L but for water, which is pure. Against eight measured equilibria, ωB97M-V's net reactions are 28 kJ/mol (109%) too favourable for the four in which HF replaces a borate's OH, and 6 (47%) off on average for the rest.", "smiles": "O + [OH][Hf]([OH])([OH])[O][Hf]([OH])([OH])[F] >> [OH][Hf]([OH])([OH])[F] + [OH][Hf]([OH])([OH])[OH]", "free_energy_at_25_C_kJ_per_mol": {"ωB97M-V": 3.7, "PBE0-D3(BJ)": 5.6, "r²SCAN-D4": 5.7, "LC-ωPBE-D3(BJ)": 3.1, "CCSD(T)": 11.0, "ωB97M-V in C-PCM": -1.0}, "energy_without_thermal_terms_by_ωB97M-V_kJ_per_mol": 38.4}, "starts_in_the_search": 11481, "series": ["M(OH)₂F–OM(OH)₃, in which what changes is the element M", "Hf(OH)₂F–OHf(OH)₃ with each etchant"], "structures_ang": {"the separate cluster": ["O 1.640 -1.171 -0.438", "Hf 0.904 -0.185 1.151", "O 0.661 -1.398 2.707", "O 2.119 1.329 1.581", "O -0.874 0.432 0.547", "Hf -1.859 0.207 -1.135", "O -0.525 -0.728 -2.261", "O -2.336 1.966 -1.932", "F -3.474 -0.909 -0.883", "H 2.053 -2.045 -0.393", "H 1.219 -1.439 3.496", "H 1.900 2.271 1.595", "H 0.303 -0.984 -1.795", "H -1.731 2.655 -2.241"], "the reactants' complex": ["O 0.002 -2.341 0.132", "Hf -1.826 -0.980 0.428", "O -2.883 -2.383 -0.568", "O -1.965 -1.768 2.284", "O -0.268 0.464 0.897", "Hf 1.769 1.003 0.275", "O 0.992 3.208 0.294", "O 0.904 1.047 -1.620", "F 2.025 1.510 2.220", "O -1.274 -0.260 -1.651", "O -3.250 0.427 0.689", "O 3.555 1.583 -0.317", "O 2.191 -0.999 0.413", "H 0.024 -2.865 -0.683", "H -2.956 -2.504 -1.524", "H -1.430 -2.515 2.585", "H 0.694 3.580 1.141", "H 1.441 1.130 -2.420", "H -0.392 0.261 -1.735", "H -1.298 -0.909 -2.370", "H -0.494 0.917 1.725", "H 0.305 3.430 -0.355", "H 4.404 1.916 -0.618", "H -4.190 0.302 0.501", "H 3.012 -1.369 0.061", "H 0.906 -1.884 0.214"], "saddle 1": ["O -2.120 0.199 2.870", "Hf -0.573 -0.421 1.760", "O 0.820 -1.597 0.428", "O 0.681 -0.830 3.260", "O 0.142 1.324 1.081", "Hf 0.929 1.562 -1.844", "O -1.116 1.135 -1.928", "O 2.416 1.721 -0.434", "F 0.453 3.490 -1.483", "O -1.793 -0.495 -0.110", "O -1.471 -2.563 1.908", "O 1.212 -0.511 -1.839", "O 1.653 1.826 -3.688", "H -3.024 0.427 2.617", "H 1.675 -1.848 0.808", "H 1.570 -1.204 3.287", "H -1.734 1.881 -1.948", "H 3.056 1.001 -0.339", "H -2.059 -1.340 -0.501", "H -1.550 0.154 -0.880", "H 1.087 1.495 0.890", "H -2.438 -2.640 1.971", "H 0.745 -1.040 -2.502", "H -1.189 -3.224 1.254", "H 1.005 -1.185 -0.502", "H 1.624 2.683 -4.137"], "the products' complex": ["O 1.524 -1.119 3.767", "Hf 1.608 -0.322 1.912", "O 3.463 0.286 2.054", "O 0.739 1.500 1.583", "O -0.502 -1.068 1.711", "Hf -1.472 0.338 -2.012", "O -1.666 -1.135 -0.532", "O -1.676 -0.970 -3.527", "F -0.674 1.845 -3.103", "O 0.736 -0.059 -1.753", "O 1.790 -1.442 0.204", "O -3.357 1.029 -2.041", "O -1.136 1.692 -0.205", "H 0.758 -1.634 4.057", "H 4.372 0.594 2.094", "H 1.297 2.292 1.598", "H -1.790 -2.054 -0.806", "H -1.078 -1.690 -3.767", "H 1.143 -0.614 -1.011", "H 1.388 0.612 -2.006", "H -1.152 -0.786 2.372", "H -0.988 -1.096 0.794", "H -3.677 1.940 -2.069", "H 2.677 -1.713 -0.074", "H -1.932 1.965 0.278", "H -0.395 1.610 0.482"]}, "run_times": ["search by a learned potential (OrbMol-v2) plus a model of solvation (26 atoms): 805 s on 32 vCPUs (AMD EPYC).", "convergence of saddles, with the descents to their ends, by B3LYP-D4 in C-PCM water, in PySCF (26 atoms): 1,030 s on 16 vCPUs (AMD EPYC).", "relaxation of the lowest candidates by B3LYP-D4 in C-PCM water, in PySCF, 2 runs (26 atoms): 575 to 728 s each on 16 vCPUs (AMD EPYC, Intel Xeon).", "search by a learned potential (OrbMol-v2) plus a model of solvation, 5 runs (12 to 26 atoms): 147 to 927 s each on 16 vCPUs (AMD EPYC, Intel Xeon).", "vibrations by B3LYP-D4 in C-PCM water, in PySCF, 3 runs (26 atoms): 631 to 719 s each on 32 vCPUs (AMD EPYC, Intel Xeon).", "def2-TZVPD single points in PySCF, in four functionals in SMD water, and in ωB97M-V also in C-PCM and a vacuum, 3 runs (26 atoms): 656 to 678 s each on 8 vCPUs (AMD EPYC).", "relaxation of the lowest candidates by B3LYP-D4 in C-PCM water, in PySCF (14 atoms): 360 s on 8 vCPUs (AMD EPYC).", "vibrations by B3LYP-D4 in C-PCM water, in PySCF (14 atoms): 336 s on 16 vCPUs (AMD EPYC).", "relaxation of the lowest candidates by B3LYP-D4 in C-PCM water, in PySCF, 4 runs (3 to 12 atoms): 17 to 189 s each on 4 vCPUs (AMD EPYC).", "vibrations by B3LYP-D4 in C-PCM water, in PySCF, 4 runs (3 to 12 atoms): 7 to 235 s each on 4 vCPUs (AMD EPYC, Intel Xeon).", "search by a learned potential (OrbMol-v2) plus a model of solvation, 3 runs (3 to 9 atoms): 10 to 290 s each on 4 vCPUs (AMD EPYC).", "def2-TZVPD single points in PySCF, in four functionals in SMD water, and in ωB97M-V also in C-PCM and a vacuum, 5 runs (3 to 14 atoms): 18 to 405 s each on 4 vCPUs (AMD EPYC)."]}